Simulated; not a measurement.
{"formula": "Mg6PtCu2", "space_group": "Immm", "property": "plasma frequency and Fermi velocity", "method": {"name": "r²SCAN", "program": "The DFT code and BoltzTraP2 26.3.1", "known_error": "In our tests on 28 metals, its plasma frequencies missed the measured ones by 13% in the median and were mostly too high, most of all in the magnets Fe and FeSn, at 1.7 and 2.6 times the measured."}, "notes": ["BoltzTraP2 interpolated the bands from 2197 irreducible k-points. The sums over the Fermi surface are at 300 K, without spin–orbit coupling. The plasma frequency is Drude's, unscreened. All electrons are taken to have one mean free path λ, which isn't calculated. Correlations that make electrons heavier are left out."], "values": {"plasma_frequency_eV": 4.8, "rms_fermi_velocity_1e5_m_per_s": 6.45, "resistivity_times_mean_free_path_1e-16_ohm_m2": 15.0, "lowest_plasma_frequency_eV": 4.47, "highest_plasma_frequency_eV": 5.06, "resistivity_times_mean_free_path_along_best_axis_1e-16_ohm_m2": 14.2, "resistivity_times_mean_free_path_along_worst_axis_1e-16_ohm_m2": 16.5}, "structure": {"cell": {"a": 8.186, "b": 8.561, "c": 9.092}, "sites": [["Mg", "8l", 0, 0.2853, 0.3326], ["Mg", "8m", 0.1901, 0, 0.2495], ["Mg", "8n", 0.1824, 0.2791, 0], ["Pt", "2a", 0, 0, 0], ["Pt", "2c", 0.5, 0.5, 0], ["Cu", "4e", 0.3451, 0, 0], ["Cu", "4j", 0.5, 0, 0.3678]], "relaxed_in": "r²SCAN", "starting_structure": "a calculated one from the Alexandria database"}, "ground_state": {"method": "r²SCAN", "program": "dft", "energy_above_hull_meV_per_atom": 57, "magnetic_order": "none"}, "notes_on_the_results": {"notes": ["The plasma frequency is 5.06 eV along c, 4.84 along b and 4.47 along a, with a root mean square of 4.80. On their own k-mesh, these sums have 0.37 states per eV and atom at the Fermi level.", "The resistivity times λ is 14.2 × 10⁻¹⁶ Ω m² along c, 14.6 along b and 16.5 along a, with a harmonic mean of 15.0."]}, "run_times": {"this_property": ["r²SCAN single point with band energies, 11 runs (18 atoms, 192 k-points): from 9 s (bands at 51 k-points) to 2.3 min (bands at 732 k-points) on 16 vCPUs, summing to 8.6 min.", "BoltzTraP2, band interpolation and Boltzmann transport, 5 runs (18 atoms, 7 bands): from 6 s (51 irreducible k-points) to 34 s (2,197 irreducible k-points) on 4 vCPUs (AMD EPYC), summing to 69 s.", "Together these used 2.4 vCPU-hours."]}}